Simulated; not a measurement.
{"formula": "MnAu4", "space_group": "I4/mmm", "property": "relaxed structure and formation energy", "method": {"name": "r²SCAN", "program": "dft", "known_error": "On magnetic metals in our tests, it missed measured formation enthalpies by 0.08 eV per atom and volumes by 2% on average. Its competing phases and elements may have used any of our builds. Put on one zero, their energies agreed within 0.13 meV per atom in nine of ten, but about one magnetic run in fifty ended in another state."}, "notes": ["DFT took every step of the relaxation. No distortion of lower symmetry was looked for, except any that an order of spins or orbitals brings, so the crystal may be unstable against one.", "The values with spin–orbit coupling rest on a further run, with no atom moved and the spins started along c. All the others leave it out.", "The hull is built from a list of measured and predicted phases of these elements, in the same method. Most of those were relaxed by a learned potential and then loosely by DFT, which in a few left the potential's cell as it was.", "In our tests the cohesive energies of 22 transition metals missed by 0.4 eV per atom on average, and a compound carries its elements' errors in proportion.", "The states at the Fermi level are averaged over about 0.1 eV.", "A label such as Au1 counts that element's sites, in the structure's order.", "The formation energy is relative to antiferromagnetic δ-Mn (lower in r²SCAN than its usual form) and fcc Au.", "r²SCAN can give a metal moments that are too large, or that the real one lacks, and can choose the wrong order."], "caution": "Some of these results are doubtful; see the notes after them.", "values": {"formation_energy_eV_per_atom": -0.145, "energy_above_hull_meV_per_atom": 54, "cohesive_energy_eV_per_atom": 3.53, "band_gap_eV": 0.0, "states_at_fermi_level_per_eV_per_atom": 0.33, "unenhanced_sommerfeld_coefficient_mJ_per_K2_per_mol_of_atoms": 0.77, "density_g_per_cm3": 16.34, "volume_Å3_per_atom": 17.13, "magnetic_order": "antiferromagnetic", "kind_of_order_is_decided_in_this_method": false, "net_moment_μB_per_formula_unit": 0.0, "formation_energy_with_spin_orbit_eV_per_atom": -0.148, "band_gap_with_spin_orbit_eV": 0.0, "states_at_fermi_level_with_spin_orbit_per_eV_per_atom": 0.34, "dimensions_of_bonding": 3, "is_polar": false, "nearest_neighbours_Å": {"Mn–Au": 2.76, "Au–Au": 2.89}, "neighbours": {"Mn": "8 Au at 2.76 Å and 4 Mn at 3.00 Å [cuboctahedron]", "Au1": "12 Au (4 at 2.89, 4 at 2.93 and 4 at 3.00 Å) [cuboctahedron]", "Au2": "4 Mn at 2.76 Å and 8 Au (4 at 2.93 and 4 at 3.00 Å) [cuboctahedron]"}, "lowest_mixture_of_other_formulas": [{"formula": "Mn9Au31", "space_group": "P4/m", "share_of_atoms": 0.889, "formation_energy_eV_per_atom": -0.211, "structure_is_from": "the Materials Project"}, {"formula": "Au", "share_of_atoms": 0.111}], "energy_above_that_mixture_meV_per_atom": 43, "lower_form_from_a_second_start": {"space_group": "I4/mmm", "cell": {"a": 3.447, "c": 14.473}, "sites": [["Mn", "2a", 0, 0, 0], ["Au", "4e", 0, 0, 0.1982], ["Au", "4e", 0, 0, 0.4044]]}}, "measured": ["Measured on Au4Mn (ordered tetragonal, I4/m): density 16.7 g/cm³.", "Measured on MnAu4 (Ni4Mo type, I4/m): saturation moment per atom 0.83 μB (0 K, ordered state).", "Measured on MnAu4 (Ni4Mo type, I4/m): saturation moment per atom 0.83 μB (extrapolated to 0 K).", "Measured on Au4Mn (tetragonal Ni4Mo-type, I4/m): saturation moment per atom 0.82 μB (4 K, SQUID magnetometry)."], "structure": {"cell": {"a": 2.997, "c": 19.069}, "sites": [["Mn", "2a", 0, 0, 0], ["Au", "4e", 0, 0, 0.1985], ["Au", "4e", 0, 0, 0.4075]], "relaxed_in": "r²SCAN", "before_relaxation": {"source": "a calculated one from the Alexandria database", "space_group": "I4/mmm", "cell": {"a": 2.961, "c": 19.896}, "sites": [["Mn", "2a", 0, 0, 0], ["Au", "4e", 0, 0, 0.1977], ["Au", "4e", 0, 0, 0.4089]]}}, "notes_on_the_results": {"notes": ["A second start reached a lower form with another magnetic state, so the kind of order isn't decided.", "Started from a learned potential's guess instead, DFT relaxes the crystal into another form, with space group I4/mmm and 17.20 Å³ per atom, which is 38 meV per atom lower. That form is ferromagnetic, with moments of up to 4.22 μB within atomic spheres.", "Neighbours in that form: Mn has 10 Au (8 at 2.80 and 2 at 2.87 Å). Au1 has 9 Au (4 at 2.85, 4 at 2.86 and 1 at 2.98 Å) and 1 Mn at 2.87 Å. Au2 has 6 Au (1 at 2.77, 4 at 2.85 and 1 at 2.98 Å) and 4 Mn at 2.80 Å. The shortest Mn–Mn distance is 3.45 Å.", "The other values and the later notes are of the crystal, and not of that form.", "The crystal lies 54 meV per atom above another structure of this formula, one from the Materials Project in space group I4/m. That structure has a formation energy of −0.199 eV per atom and 17.0 Å³ per atom, and is listed with 5 atoms in its primitive cell. On its own mesh of k-points, that structure's gap is zero in r²SCAN. The Materials Project or the COD lists a sample in that space group."]}, "run_times": {"relaxation_and_ground_state": ["The learned potential PET-OMat, first guess at the structure, which DFT may not use (5 atoms): 9 s on 4 vCPUs (AMD EPYC).", "r²SCAN single point, 16 runs (spin-polarised): from 7 s (5 atoms, 100 k-points) to 57 s (20 atoms, 98 k-points, light settings) on 4 vCPUs (Intel Xeon), summing to 5.5 min.", "r²SCAN single point, 9 runs (spin-polarised): from 11 s (10 atoms, 576 k-points) to 37 s (20 atoms, 144 k-points, light settings) on 16 vCPUs, summing to 3.6 min.", "r²SCAN relaxation, 3 runs (5 atoms, spin-polarised): from 24 s (243 k-points, 5 steps) to 45 s (484 k-points, 12 steps) on 4 vCPUs (Intel Xeon), summing to 1.7 min.", "r²SCAN relaxation, 5 runs (spin-polarised): from 13 s (5 atoms, 1,125 k-points, 5 steps) to 77 s (20 atoms, 256 k-points, 5 steps) on 16 vCPUs (Intel Xeon), summing to 2.3 min.", "r²SCAN relaxation (10 atoms, 256 k-points, spin-polarised, 6 steps): 6.5 min on 16 vCPUs (Intel Xeon).", "r²SCAN single point, 2 runs (10 atoms, 512 k-points, spin-polarised): 1.7 to 2.1 min each on 16 vCPUs (Intel Xeon).", "r²SCAN single point with band energies (10 atoms, 576 k-points, bands at 155 k-points, spin-polarised): 28 s on 16 vCPUs (Intel Xeon).", "r²SCAN single point with density of states (10 atoms, 98 k-points, 784-point k-mesh for the density of states, spin-polarised): 12 s on 16 vCPUs (Intel Xeon).", "r²SCAN+SOC single point with density of states (10 atoms, 98 k-points, 784-point k-mesh for the density of states): 45 s on 16 vCPUs (Intel Xeon).", "Together these used 5.2 vCPU-hours."]}}